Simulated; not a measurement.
{"formula": "InWO2", "space_group": "C2/m", "property": "plasma frequency and Fermi velocity", "method": {"name": "r²SCAN+U (U = 3 eV on W)", "program": "The DFT code and BoltzTraP2 26.3.1", "known_error": "In our tests on 28 metals, its plasma frequencies missed the measured ones by 13% in the median and were mostly too high, most of all in the magnets Fe and FeSn, at 1.7 and 2.6 times the measured."}, "notes": ["BoltzTraP2 interpolated the bands from 1254 irreducible k-points. The sums over the Fermi surface are at 300 K, without spin–orbit coupling. The plasma frequency is Drude's, unscreened. All electrons are taken to have one mean free path λ, which isn't calculated. Correlations that make electrons heavier are left out.", "These figures depend on the U, and this method can leave a real Mott insulator metallic.", "These are the figures of the magnetic order that is given, and can change much with that order.", "The remaining notes are on the crystal's structure and ground state.", "The magnetic orders were compared without spin–orbit coupling, which is strong on W, and can change which is lowest.", "r²SCAN+U can choose the wrong magnetic order, or give one to a crystal that really has none."], "caution": "The crystal's structure or ground state is in some doubt; see the notes after the results.", "structure": {"cell": {"a": 5.269, "b": 3.319, "c": 6.947, "beta": 103.09}, "sites": [["In", "2a", 0, 0, 0], ["W", "2d", 0, 0.5, 0.5], ["O", "4i", 0.1034, 0, 0.3409]], "relaxed_in": "r²SCAN+U (U = 3 eV on W)", "starting_structure": "a calculated one from the Alexandria database"}, "values": {"plasma_frequency_eV": 2.78, "rms_fermi_velocity_1e5_m_per_s": 4.93, "resistivity_times_mean_free_path_1e-16_ohm_m2": 36.5, "lowest_plasma_frequency_eV": 1.26, "highest_plasma_frequency_eV": 3.5, "resistivity_times_mean_free_path_along_best_axis_1e-16_ohm_m2": 26.1, "resistivity_times_mean_free_path_along_worst_axis_1e-16_ohm_m2": 95.8}, "ground_state": {"method": "r²SCAN+U", "program": "dft", "energy_above_hull_meV_per_atom": 268, "magnetic_order": "antiferromagnetic"}, "notes_on_the_results": {"notes": ["The plasma frequency is 3.50 eV along b, 3.06 at 6° from a and 1.26 at 6° from the normal to the ab plane, with a root mean square of 2.78. On their own k-mesh, these sums have 0.18 states per eV and atom at the Fermi level.", "The resistivity times λ is 26.1 × 10⁻¹⁶ Ω m² along b, 29.8 at 5° from the normal to the bc plane and 95.8 at 5° from c, with a harmonic mean of 36.5.", "The remaining notes are on the crystal's structure and ground state.", "The crystal's relaxation began in space group R-3m with 4 atoms in the primitive cell, and didn't keep that symmetry.", "The lowest calculated mixture of competing phases rests on the fitted energy of W, with which that metal's compounds are usually off by 0.1 eV for each of its atoms, and seldom by over 0.3. Alloys and other metal-rich compounds of W are left out in r²SCAN+U, and one of them might lower the mixture.", "Against the structure on which the magnetic orders were first compared, the lowest one's relaxation strains the crystal by up to 7.5% and shifts atoms by up to 0.12 Å.", "The crystal comes out as a metal with its U, which suits insulators: a U favours moments, and an order of charges or orbitals that would open a gap can be missed.", "A U works against bonds between atoms of Mo or W, and favours moments in their place: in our tests with r²SCAN, it removed the pairs of MoO₂'s measured structure, and took the real La₂Mo₂O₇ from 9 to 67 meV per atom above the hull. Here such atoms have moments and lie near enough to bond, so those moments, the structure and any gap may be false, and the crystal may seem more stable than it is."]}, "run_times": {"this_property": ["r²SCAN+U single point with band energies, 5 runs (8 atoms, 1,600 k-points, spin-polarised): from 24 s (bands at 176 k-points) to 49 s (bands at 320 k-points) on 16 vCPUs, summing to 3.0 min.", "BoltzTraP2, band interpolation and Boltzmann transport, 3 runs (8 atoms, 8 bands): from 8 s (176 irreducible k-points) to 11 s (1,254 irreducible k-points) on 4 vCPUs (AMD EPYC), summing to 27 s.", "Together these used 50 vCPU-minutes."]}}